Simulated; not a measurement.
{"formula": "ReB2", "space_group": "P6_3/mmc", "property": "the elastic constants, and the bulk, shear and Young's moduli, in HSE06", "method": {"name": "small strains in HSE06, starting from the crystal as relaxed in HSE06", "program": "dft", "run_in": "HSE06", "as_run": ["The DFT code strained the relaxed crystal in HSE06. Its stresses are corrected for a coarse k-mesh by runs of r²SCAN. r²SCAN has next to no gap there, so that correction is rough."], "in_general": "The crystal is relaxed in HSE06, with D3 dispersion if its ground state is in HSE06+D3 or has layers, chains or molecules, and strained slightly along each independent direction, in its magnetic order. Each cell's atoms are relaxed on a coarse k-mesh, and r²SCAN's change of stress on a fine one corrects for that, except in magnetic, correlated or nearly gapless insulators. The moduli are Hill's means at 0 K. The DFT code relaxes the crystal and each strained cell's atoms, and gives the stresses. Our own scripts combine them and fit the constants."}, "caution": "Some of these results are doubtful; see the notes after them.", "values": {"bulk_modulus_in_HSE06_in_GPa": 370, "shear_modulus_in_HSE06_in_GPa": 303, "Young's_modulus_in_HSE06_in_GPa": 713}, "structure": {"cell": {"a": 2.889, "c": 7.444}, "sites": [["Re", "2c", "1/3", "2/3", 0.25], ["B", "4f", "1/3", "2/3", 0.5483]], "relaxed_in": "HSE06", "starting_structure": "a measured one from the Crystallography Open Database"}, "notes_on_the_results": {"notes": ["The DFT code strained the relaxed crystal in HSE06. Its stresses are corrected for a coarse k-mesh by runs of r²SCAN. r²SCAN has next to no gap there, so that correction is rough.", "Elastic constants in GPa (atoms relaxed under strains of about 2%, x along a and y in the plane of a and b): C₁₁ = 700, C₁₂ = 174, C₁₃ = 128, C₃₃ = 1118, C₄₄ = 291.", "A polycrystal, by Hill's mean: bulk modulus 370 GPa, shear modulus 303 GPa, Young's modulus 713 GPa, Poisson's ratio 0.18.", "With 400 k-points on the coarse mesh in place of 324, the bulk and shear moduli are 370 and 303 GPa, and single strains' stiffnesses move by up to 1%.", "Held at the hybrid's lattice and not its own, and with its atoms relaxed, r²SCAN gives a bulk modulus of 372 GPa and a shear modulus of 300 GPa."], "on_the_method": {"caveats": ["With 400 k-points on the coarse mesh in place of 324, the bulk and shear moduli are 370 and 303 GPa, and single strains' stiffnesses move by up to 1%."]}}, "run_times": {"this_calculation": ["r²SCAN relaxation in a fixed cell for the elastic constants, 5 runs (6 atoms, 4,761 k-points): from 5 s (3 steps) to 61 s (4 steps) on 16 vCPUs, summing to 1.9 min.", "HSE06 relaxation in a fixed cell for the elastic constants, 4 runs (6 atoms, 324 k-points): from 28 s (2 steps) to 92 s (3 steps) on 16 vCPUs (Intel Xeon), summing to 4.2 min.", "r²SCAN single point for the elastic constants, 10 runs (6 atoms): from 1 s (324 k-points) to 4 s (4,761 k-points) on 4 vCPUs (AMD EPYC), summing to 20 s.", "r²SCAN single point for the elastic constants, 2 runs (6 atoms, 4,761 k-points): 6 to 12 s each on 16 vCPUs.", "HSE06 single point for the elastic constants, 4 runs (6 atoms, 400 k-points): 12 to 22 s each on 16 vCPUs, summing to 75 s.", "Together these used 2.1 vCPU-hours."]}}